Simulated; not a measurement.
{"formula": "RbFeCl3·2H2O", "space_group": "Pcca", "property": "dielectric response", "method": {"name": "r²SCAN+U (U = 2.5 eV on Fe) finite displacements for the vibrations and the Born charges, by forces and Berry phases, and HSE06 perturbation theory for the electronic permittivity, at 0 K, in its magnetic order", "program": "dft", "known_error": "In our tests of this method on magnetic insulators in which HSE06 gave a value, most of them with a U, the electronic permittivity was typically 5% from the measured one (12 crystals, whose mean errors reached 10%), and the static one typically 7% (15, many measured at room temperature, whose mean errors reached 21%), but no tested crystal was molecular or hydrogen-bonded."}, "notes": ["Harmonic stretches of bonds to H lie several per cent above the real ones.", "Any group that turns in the real crystal, and would add to the static permittivity, is held here in one orientation.", "The indices and the reflectance, at normal incidence, hold well below the gap and above the vibrations, and the polarisability is by Clausius and Mossotti's relation. A single permittivity is a mean over directions, and the single index and the reflectance follow from the mean electronic permittivity. The principal indices are listed lowest first, and the birefringence is their spread.", "Tensors have x along a and y in the plane of a and b, and a Born tensor is that of the atom at its site's listed position, with a row for each direction of the field. An element's sites are numbered in the structure's order.", "The listed frequencies are harmonic, at Γ and transverse, with each degenerate set given once. Stability away from Γ wasn't calculated.", "The remaining notes are on the crystal's structure and ground state.", "In our tests on five chlorides and bromides, the gap in r²SCAN with a U was up to 1.5 eV too narrow.", "r²SCAN+U can choose the wrong magnetic order, or give one to a crystal that really has none."], "caution": "Some of these results are doubtful; see the notes after them.", "values": {"static_permittivity": 8.92, "electronic_permittivity": 2.66, "ionic_permittivity": 6.26, "refractive_index": 1.63, "principal_refractive_indices": [1.579, 1.643, 1.674], "birefringence": 0.095, "reflectance_below_the_gap": 0.058, "electronic_polarisability_Å3_per_formula_unit": 14.8, "static_permittivity_tensor": [[10.2, 0, 0], [0, 6.66, 0], [0, 0, 9.93]], "electronic_permittivity_tensor": [[2.8, 0, 0], [0, 2.49, 0], [0, 0, 2.7]], "born_charges_e": [{"site": "Rb", "mean": 1.27, "tensor": [[1.22, -0.07, 0], [-0.12, 1.4, 0], [0, 0, 1.18]]}, {"site": "Fe", "mean": 2.17, "tensor": [[2.29, 0, -0.01], [0, 2.01, 0], [0.18, 0, 2.2]]}, {"site": "O", "mean": -1.14, "tensor": [[-1.34, 0.14, 0.17], [0.12, -1.04, 0.25], [0.31, 0.18, -1.03]]}, {"site": "H1", "mean": 0.6, "tensor": [[0.51, 0.07, -0.33], [0.12, 0.37, -0.14], [-0.35, -0.19, 0.92]]}, {"site": "H2", "mean": 0.59, "tensor": [[1.12, -0.18, -0.01], [-0.19, 0.37, 0.03], [-0.18, 0.06, 0.28]]}, {"site": "Cl1", "mean": -1.12, "tensor": [[-1.59, -0.17, 0], [-0.21, -0.79, 0], [0, 0, -0.97]]}, {"site": "Cl2", "mean": -1.21, "tensor": [[-1.25, 0.13, -0.03], [0.07, -1.01, 0.17], [-0.11, 0.27, -1.38]]}], "infrared_active_frequencies_cm-1": [26, 47, 56, 57, 71, 76, 77, 86, 88, 103, 111, 121, 127, 137, 146, 148, 158, 165, 175, 177, 185, 202, 212, 216, 219, 239, 241, 347, 354, 369, 510, 516, 533, 574, 597, 604, 681, 686, 737, 1626, 1630, 1636, 3421, 3472, 3483, 3487, 3493, 3516], "permittivity_that_each_adds": [1.35, 0.41, 0.96, 0.08, 0.0, 0.13, 0.09, 0.48, 0.73, 0.02, 0.07, 0.03, 0.0, 0.03, 0.47, 0.3, 0.06, 0.01, 0.17, 0.2, 0.0, 0.04, 0.01, 0.0, 0.0, 0.02, 0.24, 0.0, 0.02, 0.03, 0.0, 0.07, 0.02, 0.0, 0.16, 0.0, 0.0, 0.01, 0.0, 0.0, 0.0, 0.01, 0.0, 0.01, 0.0, 0.02, 0.0, 0.01], "other_optical_frequencies_cm-1": [21, 23, 38, 43, 48, 51, 55, 63, 68, 74, 75, 77, 80, 84, 85, 104, 107, 109, 112, 112, 114, 121, 130, 136, 137, 141, 145, 148, 154, 164, 165, 172, 180, 180, 182, 189, 206, 207, 207, 210, 218, 224, 228, 234, 237, 243, 356, 358, 369, 371, 372, 511, 511, 520, 531, 549, 610, 622, 627, 663, 672, 703, 705, 713, 713, 739, 1628, 1629, 1632, 1634, 1653, 3405, 3429, 3461, 3462, 3467, 3486, 3487, 3512, 3531, 3542], "highest_polar_longitudinal_frequency_cm-1": 3545}, "structure": {"cell": {"a": 8.923, "b": 6.907, "c": 11.308}, "sites": [["Rb", "4d", 0.25, 0, 0.1517], ["Fe", "4c", 0, 0.4693, 0.25], ["O", "8f", 0.0717, 0.3146, 0.8691], ["H", "8f", 0.0227, 0.3041, 0.9462], ["H", "8f", 0.1791, 0.299, 0.8835], ["Cl", "4e", 0.25, 0.5, 0.1486], ["Cl", "8f", 0.0869, 0.2129, 0.3904]], "relaxed_in": "r²SCAN+U (U = 2.5 eV on Fe)", "starting_structure": "a measured one, of the deuterated compound, from the Crystallography Open Database"}, "ground_state": {"method": "r²SCAN+U", "program": "dft", "energy_above_hull_meV_per_atom": 0, "magnetic_order": "antiferromagnetic"}, "notes_on_the_results": {"notes": ["Perturbation theory here doesn't take r²SCAN with spin, so the electronic permittivity is HSE06's, on the same structure. The field's k-mesh was a little too coarse. So HSE06's response is corrected by half of the change that PBEsol+U shows from that mesh to a converged one, since HSE06's electronic permittivity changed by about that share in our tests. Uncorrected, the mean electronic permittivity is 2.65.", "Of the 6.26 that the ions add to the mean permittivity, 1.35 comes from the vibration at 26 cm⁻¹ (kinetic energy 79% Rb and 11% Cl), 0.96 from that at 56 cm⁻¹ (58% Rb and 29% Cl) and 0.73 from that at 88 cm⁻¹ (64% Cl and 26% O). The polar vibrations' mean frequency, weighted by what each adds and taken over inverse squares, is 48 cm⁻¹.", "The lowest optical vibration's kinetic energy is 69% Rb and 28% Cl, and the highest one's 93% H.", "The structure's symmetry forbids piezoelectricity.", "A comparison in PBEsol, with a U of 3.5 eV on Fe, on the crystal relaxed again, gave no result. The electrons, or their response, did not reach self-consistency. That relaxation, and any run in PBEsol with phonons or Berry phases, count in this record's times, but not in its values."]}, "run_times": {"this_property": ["r²SCAN+U finite-difference Γ-point phonons with their ground state (44 atoms, 18 k-points, spin-polarised): 85 min on 16 vCPUs (AMD EPYC).", "r²SCAN+U single point with Berry-phase polarisation, 34 runs (44 atoms, 24 k-points, spin-polarised): 25 s to 1.7 min each on 16 vCPUs (AMD EPYC), summing to 45 min.", "HSE06 single point (44 atoms, 4 k-points, spin-polarised): 4.3 min on 16 vCPUs (AMD EPYC).", "HSE06 DFPT permittivity and Born charges with their ground state (44 atoms, 4 k-points, spin-polarised): 56 min on 32 vCPUs (AMD EPYC).", "PBEsol+U single point, 2 runs (44 atoms, 18 k-points, spin-polarised): 49 to 50 s each on 4 vCPUs (AMD EPYC).", "PBEsol+U single point, 2 runs (44 atoms, 72 k-points, spin-polarised): 38 s each on 16 vCPUs (AMD EPYC).", "PBEsol+U search for the lowest filling of the orbitals (44 atoms, 4 k-points, spin-polarised, light settings): 71 s on 4 vCPUs (AMD EPYC).", "PBEsol+U single point with band energies, 4 runs (44 atoms, 72 k-points, spin-polarised): from 51 s (bands at 16 k-points) to 76 s (bands at 40 k-points) on 16 vCPUs (AMD EPYC), summing to 4.3 min.", "PBEsol+U DFPT permittivity and Born charges with their ground state, 2 runs (44 atoms, spin-polarised): 2.8 min (4 k-points) and 9.2 min (18 k-points, 4×4×4 k-mesh for the field's response in a reduced basis) on 16 vCPUs (AMD EPYC).", "PBEsol+U relaxation (44 atoms, 18 k-points, spin-polarised, 7 steps): 36 s on 16 vCPUs (AMD EPYC).", "PBEsol+U DFPT Γ-point phonons, permittivity and Born charges with their ground state, with its SCF unconverged, 2 runs (44 atoms, 18 k-points, spin-polarised): 19 to 42 min each on 16 vCPUs (AMD EPYC).", "Together these used 87 vCPU-hours."]}}